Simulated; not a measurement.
{"formula": "Sc", "space_group": "P6_3/mmc", "property": "sound speeds, the Debye temperature, and rough estimates of the thermal conductivity", "method": {"name": "Christoffel's equation for sound, starting from the crystal as relaxed in LAK", "program": "VASP 6.6.1", "run_in": "LAK", "by_quantity": ["Debye temperature, longitudinal speed of sound, transverse speed of sound: LAK, from the elastic constants"], "in_general": "The elastic constants, from strained cells in the ground state's own method, give the speeds and the Debye temperature. Cahill's model gives the conductivity of a glass, and Slack's formula a rough one for the crystal, with no scattering calculated and the anharmonicity guessed from Poisson's ratio. In our test on 51 measured crystals, with r²SCAN's elastic constants, Slack's was typically off by a factor of 2.6, either way. The ground state's own program gives the stresses. Our own scripts fit the elastic constants to them, and apply the published formulas."}, "structure": {"cell": {"a": 3.315, "c": 5.398}, "sites": [["Sc", "2c", "1/3", "2/3", 0.25]], "relaxed_in": "LAK", "starting_structure": "a measured one from the Crystallography Open Database"}, "values": {"longitudinal_sound_speed_of_a_polycrystal_in_km/s": 6.04, "shear_sound_speed_of_a_polycrystal_in_km/s": 3.53, "Debye_mean_of_the_sound_speeds_in_km/s": 3.9, "highest_sound_speed_in_any_direction_in_km/s": 6.57, "lowest_sound_speed_in_any_direction_in_km/s": 3.3, "acoustic_impedance_of_a_polycrystal_in_MRayl": 17.6, "Debye_temperature_from_the_elastic_constants_in_K": 393, "least_lattice_thermal_conductivity_at_300_K_by_Cahill's_model_in_W/(m_K)": 0.75, "lattice_thermal_conductivity_at_300_K_by_Slack's_formula_in_W/(m_K)": null}, "notes_on_the_results": {"notes": ["Sound, from the elastic constants by VASP's LAK: in a polycrystal 6.04 km/s lengthwise and 3.53 in shear, from a bulk modulus of 57.8 GPa, a shear modulus of 36.3 GPa and a density of 2.91 g/cm³. Its acoustic impedance is 17.6 MRayl.", "The three waves' speeds in km/s are 6.14, 3.41 and 3.30 along a; 6.57, 3.41 and 3.41 along c. Over all directions they range from 3.30 to 6.57.", "Debye temperature: 393 K, from a mean speed of 3.90 km/s, which is over the single crystal's directions and weights the slowest waves most.", "Cahill's model gives 0.75 W/(m K) at 300 K for the conductivity that its lattice would have as a glass, which is roughly the least that it could have.", "In LAK it is a metal, whose electrons carry and scatter heat, so Slack's estimate is left out."]}, "run_times": {"this_calculation": ["The learned potential PET-OMat, finite-difference Hessian to precondition DFT's relaxation, 5 runs (2 atoms): 1 to 8 s each on 4 vCPUs (AMD EPYC), summing to 19 s.", "VASP, LAK relaxation in a fixed cell for the elastic constants, 3 runs (2 atoms, 9,375 k-points, spin-polarised, 1 step): 69 s to 5.1 min each on 16 vCPUs, summing to 9.2 min.", "VASP, LAK relaxation in a fixed cell for the elastic constants, 2 runs (2 atoms, 9,375 k-points, spin-polarised, 3 steps): 23 to 34 min each on 32 vCPUs (AMD EPYC).", "Together these used 33 vCPU-hours."]}}